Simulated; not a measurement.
{"reaction": "[Sn(H₂O)₅]²⁺ + C₂H₃N₃ ⇌ [Sn(C₂H₃N₃)(H₂O)₃]²⁺ + 2 H₂O", "what": "Binding of C₂H₃N₃, to give Sn(II) with 1 × 1,2,4-triazole, at a net charge of +2", "ligand": {"name": "1,2,4-triazole", "as_a_neutral_molecule": "C₂H₃N₃", "SMILES_without_its_movable_protons,_and_with_its_donors_numbered": "c1[n:3]c[n-:1][n:2]1"}, "about": "An equilibrium in water at 25 °C and infinite dilution, of the sort that decides what wet etches, cleans and polishes dissolve and keep in solution. A complex here has one central atom, and is given in its lowest form found, with whatever number of bound waters that has. Ions and ligands are crossed to fill series, so many of these species would really precipitate, polymerise or react further, or form too slowly to be seen, and none of that is considered.", "series": ["Binding of C₂H₃N₃, to give M(II) with 1 × 1,2,4-triazole, at a net charge of +2", "Binding of L, with a charge of 0, to give Sn(II) with 1 × L, at a net charge of +2", "Binding of C₂H₃N₃, to give Sn(II) with n × 1,2,4-triazole, at a net charge of +2"], "method": {"solvent": "There are two models of the water, both inside a continuum. The fuller one gives each solute 12 explicit outer waters, beyond any that are bound to its centre. The other has no outer waters. The continuum has no hydrogen bonds, and hydrates small or highly charged ions too weakly, so without outer waters a reaction that neutralises charge is often too favourable by many powers of ten.", "structures": "The learned potential OrbMol-v2, with a cheap continuum and corrections from DFT, searched the number of bound waters, the donors, the protons' places, the shape and the conformation. The lowest forms were then relaxed in B3LYP-D4 by PySCF, in C-PCM water with SMD's radii, with def2-SVP on H to F, def2-TZVP on heavier atoms (less the main groups' f functions), and diffuse functions on N, chalcogens and halogens. They were ranked by their free energy in ωB97M-V, the main method, less 8 kJ/mol for each bound water, which is our estimate of its gain from outer waters. The lowest was given outer waters, as were any close second and any likely form with one or two more bound waters, which may last only among outer ones. The lowest of those was then taken, by that method and the potential's vibrations, or by DFT's own where those were in doubt. It's used in every method. The model with no outer waters uses the form from which that cluster was begun, which needn't be its own lowest. Except under its clusters, a species is described below as it is with no outer waters.", "outer_waters": "The learned potential searched about 250 arrangements of the outer waters on that form, and B3LYP-D4 relaxed the whole of the likeliest cluster in which the solute keeps its protons and ligands. Its vibrations are from one-sided differences of DFT's forces, less the potential's estimate of their anharmonic error. A solute X has the chemical potential of X(H₂O)₁₂, less that of (H₂O)₁₂ at a twelfth of the liquid's concentration. One minimum so stands for the liquid's many arrangements. Bound waters may come off as it relaxes, which leaves more than 12 outer ones, and those further ones are subtracted at water's own chemical potential. The solute's conformation isn't searched again among the waters, so it may keep an inner hydrogen bond that they would really open. A free ligand, or an ion with only water's ligands, usually has the mean of two or three independent searches. Any CCSD(T) value with outer waters is ωB97M-V's, plus what CCSD(T) changes in the reaction without them, in which each proton is for this counted as H₃O⁺ less H₂O. There is none if a species has another form among the waters.", "free_energies": "All methods share the terms for nuclear motion: a rigid rotor with B3LYP-D4's unscaled harmonic vibrations, from differences of its forces, with Grimme's free-rotor entropy for modes under about 100 cm⁻¹. Small imaginary wavenumbers, which waters' nearly free turns often give, count as real. The terms include the spin's multiplicity and the symmetry number, which for a complex and its clusters is that of its donors on the nearest ideal polyhedron, halved if it's chiral and its ligand isn't. A linear complex has the whole molecule's, if that is larger. Other forms, conformers and orbital degeneracy aren't counted. Solutes are at 1 mol/L, and water is the pure liquid.", "further_searches": "The outer waters of [Sn(H₂O)₅]²⁺ were searched three more times than usual, since its first result was in doubt, and it has the mean of the clusters that are given below.", "energies": "Final energies are single points by PySCF, in the def2-TZVPD basis with density fitting, in SMD's continuum of water at 25 °C, with SMD18's radii for Br and I and at least 2 Å for each metal. Elements past Kr have def2's scalar-relativistic core potentials, and there is no other relativity, no spin–orbit coupling and no counterpoise correction. The second continuum is C-PCM, with 1.2 times the van der Waals radii (1.32 Å for H, and at least 2.4 Å for metals) and no surface tensions. The values in a vacuum are on the same structures. There most ions with two or more negative charges don't bind their last electrons, which only the basis holds in. CCSD(T) is a composite estimate of its basis limit in a vacuum, with ωB97M-V's solvation energy added: Hartree–Fock in quadruple zeta, MP2's correlation extrapolated from triple and quadruple zeta (both by PySCF), and Psi4's DLPNO-CCSD(T) less its local MP2 in triple zeta, with its normal cut-offs, but for a tight one on pairs and looser ones on triples. The bases are jun-cc-pV(n+d)Z for H, B to F and Al to Cl, cc-pwCVnZ for the d block, and aug-cc-pwCVnZ less its highest diffuse shell for the heavier p block, with core potentials from Cu on. The d block's outer cores and the heavier p block's d shells are correlated, and other cores are frozen. On 14 small reactions of ours, the local approximation was 0.014 eV (0.6% of their mean size) from canonical CCSD(T) on average, and at most 0.04 eV (3%), and bound every complex a little too weakly.", "water": "With outer waters, a water molecule's chemical potential is the step from (H₂O)₁₂ to (H₂O)₁₃, by the means of about 16 searches of each. Without them, it's that of one molecule in the continuum, at 55.34 mol/L.", "properties": "Charges, spins and Wiberg's bond orders are of ωB97M-V's orbitals in SMD, in intrinsic atomic orbitals that are built on the free atoms' Hartree–Fock orbitals. The frontier levels are that calculation's too, where the lowest empty one is often a diffuse state, and the dipole is about the centre of mass.", "tests": "Of 464 species that were searched again with twice the starts, 13 came out over 14 kJ/mol lower with outer waters, which is 2.5 powers of ten in a constant, and 13 as much higher. The largest fall was 25 kJ/mol. Of 925 searches of outer waters on ions that had several, 1 ended over 25 kJ/mol above their middle one, or the lower of two. Such a stray is left out, but wouldn't be noticed in a complex with a ligand, which nearly always has only one. In 189 reactions with no outer waters, ωB97M-V/def2-QZVPPD was 2.9 kJ/mol from the main method on average (4.2% of their free energies' mean size). In 189 reactions with no outer waters, ωB97M-V by Psi4 was 0.9 kJ/mol from the main method on average (1.3% of their free energies' mean size).", "runs": "The runs below include those on rival forms, whose warnings needn't apply to the forms that are used."}, "results": [{"model": "with 12 outer waters", "equation": "[Sn(H₂O)₅]²⁺ + C₂H₃N₃ ⇌ [Sn(C₂H₃N₃)(H₂O)₃]²⁺ + 2 H₂O", "known_error": "Against 553 binding constants that were measured, or follow from measured constants, ωB97M-V's values with 12 outer waters were 2.5 powers of ten off on average (50% of their mean size), with a mean error of +1.8. The other methods' average misses were: PBE0-D3(BJ) 3.3, r²SCAN-D4 2.9, CCSD(T) 2.5 (on 131). Between like-charged cases that differ only in the ion or the ligand, the 2741 changes were off by 67% of their measured mean size, and 92% of the 1754 of a power of ten or more had the right sign. Within one oxidation state, the 2708 changes were off by 67% of their measured mean size, and 92% of the 1736 of a power of ten or more had the right sign. The check of ωB97M-V, whose marks were 2 powers of ten, 50% and 85%, was missed. For the 270 with a ligand that we class, like this one, as binding by one donor, the mean error was +0.3, with a standard deviation of 1.9. For the 78 with this case's charges, the mean error was +2.4, with a standard deviation of 1.8. For the 15 with this ion, the mean error was +0.1, with a standard deviation of 3.9. Too few have this ligand to give an error for those.", "scatter": "Independent searches of one solute's outer waters scatter by about 6 kJ/mol, which here is a standard deviation of about 1.3 in the value.", "log₁₀ K of binding": {"ωB97M-V": 3.4, "PBE0-D3(BJ)": 2.5, "r²SCAN-D4": 2.6, "CCSD(T)": 4.7}, "agreement": "The 4 methods agree in sign, and span 2.2, or 65% of ωB97M-V's value. They share the structures and the model of the water, whose errors aren't in that spread."}, {"model": "with no outer waters", "equation": "[Sn(H₂O)₅]²⁺ + C₂H₃N₃ ⇌ [Sn(C₂H₃N₃)(H₂O)₃]²⁺ + 2 H₂O", "known_error": "Against 553 binding constants that were measured, or follow from measured constants, ωB97M-V's values with no outer waters were 9.3 powers of ten off on average (185% of their mean size), with a mean error of +9.3. The other methods' average misses were: PBE0-D3(BJ) 10.0, r²SCAN-D4 10.1, LC-ωPBE-D3(BJ) 10.4, CCSD(T) 9.1 (on 188). Between like-charged cases that differ only in the ion or the ligand, the 2741 changes were off by 121% of their measured mean size, and 93% of the 1754 of a power of ten or more had the right sign. Within one oxidation state, the 2708 changes were off by 120% of their measured mean size, and 93% of the 1736 of a power of ten or more had the right sign. The check of ωB97M-V, whose marks were 2 powers of ten, 50% and 85%, was missed. For the 270 with a ligand that we class, like this one, as binding by one donor, the mean error was +6.9, with a standard deviation of 5.1. For the 78 with this case's charges, the mean error was +4.3, with a standard deviation of 3.5. For the 15 with this ion, the mean error was +10.8, with a standard deviation of 7.8. Too few have this ligand to give an error for those.", "log₁₀ K of binding": {"ωB97M-V": 1.2, "PBE0-D3(BJ)": 1.6, "r²SCAN-D4": 0.5, "LC-ωPBE-D3(BJ)": 3.0, "CCSD(T)": 2.5}, "agreement": "The 5 methods agree in sign, and span 2.5, or 208% of ωB97M-V's value. They share the structures and the model of the water, whose errors aren't in that spread.", "in_another_continuum": {"ωB97M-V in C-PCM": 1.2}}], "free_energy's_parts_kJ_per_mol": {"ωB97M-V energy in a vacuum": -1.8, "ωB97M-V SMD solvation": 0.1, "B3LYP-D4 nuclear motion, with spin and symmetry": -4.9, "total with no outer waters": -6.6, "ωB97M-V change to the model with outer waters": -12.6, "total with 12 outer waters": -19.2}, "species": [{"species": "[Sn(H₂O)₅]²⁺", "spin": "singlet", "coordination_number": 5, "shape": "irregular, and nearest to square pyramidal", "bonds_to_the_centre": [{"donor": "H₂O", "B3LYP-D4_lengths_Å": [2.319, 2.481, 2.482, 2.491, 2.507], "ωB97M-V_bond_orders": [0.33, 0.26, 0.25, 0.25, 0.25]}], "ωB97M-V_charges_e": {"Sn": 1.26, "H₂O, on average": 0.15}, "most_positive_proton": {"on": "O", "ωB97M-V_charge_e": 0.44, "B3LYP-D4_bond_length_Å": 0.973}, "ωB97M-V_levels_eV": {"highest filled": -10.221, "lowest empty": 0.489}, "ωB97M-V_dipole_D": 5.11, "ωB97M-V_SMD_solvation_energy_kJ_per_mol": -917.5, "CCSD_T1_diagnostic": 0.0118, "B3LYP-D4_zero_point_energy_kJ_per_mol": 315.7, "symmetry_number": 4, "searched": {"relaxations by the learned potential": 264, "constitutions ranked by DFT": 10, "forms that DFT began to relax": 6}, "other_forms": [{"form": "[Sn(H₂O)₆]²⁺", "spin": "singlet", "shape": "pentagonal pyramidal", "donors": {"H₂O": 6}, "free_energy_above_it_with_no_outer_waters_kJ_per_mol": {"ωB97M-V": 6.6, "PBE0-D3(BJ)": 8.4, "r²SCAN-D4": 5.4, "LC-ωPBE-D3(BJ)": 10.0}}, {"form": "[Sn(H₂O)₄]²⁺", "spin": "singlet", "shape": "seesaw", "donors": {"H₂O": 4}, "free_energy_above_it_with_no_outer_waters_kJ_per_mol": {"ωB97M-V": 3.4, "PBE0-D3(BJ)": 4.0, "r²SCAN-D4": 6.8, "LC-ωPBE-D3(BJ)": -0.4}}], "forms_compared_with_outer_waters": {"about": "Each is from its own search, and as DFT left it. Their free energies are by ωB97M-V and the learned potential's vibrations, and are unsure by about 10 kJ/mol. ", "forms": [{"form": "[Sn(H₂O)₅]²⁺", "spin": "singlet", "shape": "square pyramidal", "donors": {"H₂O": 5}, "free_energy_kJ_per_mol": 0}, {"form": "[Sn(H₂O)₆]²⁺", "spin": "singlet", "shape": "pentagonal pyramidal", "donors": {"H₂O": 6}}]}, "its_clusters_with_outer_waters": [{"hydrogen_bonds_given_to_the_outer_waters": 8, "hydrogen_bonds_taken_from_them": 2, "ωB97M-V_charge_on_them_e": 0.56, "B3LYP-D4_bonds_to_the_centre_Å": {"H₂O": [2.218, 2.295, 2.387, 2.653, 2.821]}, "ωB97M-V_chemical_potential_less_that_with_no_outer_waters_kJ_per_mol": -32.2}, {"hydrogen_bonds_given_to_the_outer_waters": 9, "hydrogen_bonds_taken_from_them": 3, "ωB97M-V_charge_on_them_e": 0.55, "B3LYP-D4_bonds_to_the_centre_Å": {"H₂O": [2.281, 2.332, 2.442, 2.587, 2.758]}, "ωB97M-V_chemical_potential_less_that_with_no_outer_waters_kJ_per_mol": -6.0}, {"hydrogen_bonds_given_to_the_outer_waters": 9, "hydrogen_bonds_taken_from_them": 2, "ωB97M-V_charge_on_them_e": 0.58, "B3LYP-D4_bonds_to_the_centre_Å": {"H₂O": [2.224, 2.322, 2.39, 2.698, 2.752]}, "ωB97M-V_chemical_potential_less_that_with_no_outer_waters_kJ_per_mol": -17.1}, {"hydrogen_bonds_given_to_the_outer_waters": 10, "hydrogen_bonds_taken_from_them": 2, "ωB97M-V_charge_on_them_e": 0.6, "B3LYP-D4_bonds_to_the_centre_Å": {"H₂O": [2.259, 2.321, 2.441, 2.565, 2.777]}, "ωB97M-V_chemical_potential_less_that_with_no_outer_waters_kJ_per_mol": -20.9}, {"hydrogen_bonds_given_to_the_outer_waters": 10, "hydrogen_bonds_taken_from_them": 2, "ωB97M-V_charge_on_them_e": 0.63, "B3LYP-D4_bonds_to_the_centre_Å": {"H₂O": [2.229, 2.364, 2.514, 2.525, 2.742]}, "ωB97M-V_chemical_potential_less_that_with_no_outer_waters_kJ_per_mol": -21.6}]}, {"species": "C₂H₃N₃", "spin": "singlet", "the_ligands'_movable_protons_are_on": {"ring N (like atom 1)": 1}, "most_positive_proton": {"on": "N", "ωB97M-V_charge_e": 0.378, "B3LYP-D4_bond_length_Å": 1.02}, "ωB97M-V_most_negative_donor's_charge_e": -0.51, "ωB97M-V_levels_eV": {"highest filled": -10.079, "lowest empty": 1.347}, "ωB97M-V_dipole_D": 4.02, "ωB97M-V_SMD_solvation_energy_kJ_per_mol": -46.5, "CCSD_T1_diagnostic": 0.0138, "B3LYP-D4_zero_point_energy_kJ_per_mol": 157.5, "symmetry_number": 1, "searched": {"relaxations by the learned potential": 132, "constitutions ranked by DFT": 2, "forms that DFT began to relax": 2}, "its_clusters_with_outer_waters": [{"hydrogen_bonds_given_to_the_outer_waters": 1, "hydrogen_bonds_taken_from_them": 3, "ωB97M-V_charge_on_them_e": -0.1, "ωB97M-V_chemical_potential_less_that_with_no_outer_waters_kJ_per_mol": 20.5}, {"hydrogen_bonds_given_to_the_outer_waters": 1, "hydrogen_bonds_taken_from_them": 3, "ωB97M-V_charge_on_them_e": -0.1, "ωB97M-V_chemical_potential_less_that_with_no_outer_waters_kJ_per_mol": 21.4}, {"hydrogen_bonds_given_to_the_outer_waters": 1, "hydrogen_bonds_taken_from_them": 2, "ωB97M-V_charge_on_them_e": -0.1, "ωB97M-V_chemical_potential_less_that_with_no_outer_waters_kJ_per_mol": 20.8}]}, {"species": "[Sn(C₂H₃N₃)(H₂O)₃]²⁺", "spin": "singlet", "coordination_number": 4, "shape": "distorted seesaw", "bonds_to_the_centre": [{"donor": "ring N (like atom 3) of C₂H₃N₃", "B3LYP-D4_lengths_Å": [2.292], "ωB97M-V_bond_orders": [0.46]}, {"donor": "H₂O", "B3LYP-D4_lengths_Å": [2.31, 2.46, 2.464], "ωB97M-V_bond_orders": [0.35, 0.26, 0.26]}], "ωB97M-V_charges_e": {"Sn": 1.23, "C₂H₃N₃": 0.28, "H₂O, on average": 0.16}, "the_ligands'_movable_protons_are_on": {"ring N (like atom 1)": 1}, "most_positive_proton": {"on": "O", "ωB97M-V_charge_e": 0.445, "B3LYP-D4_bond_length_Å": 0.974}, "ωB97M-V_levels_eV": {"highest filled": -10.457, "lowest empty": 0.276}, "ωB97M-V_dipole_D": 11.77, "ωB97M-V_SMD_solvation_energy_kJ_per_mol": -902.3, "CCSD_T1_diagnostic": 0.0132, "B3LYP-D4_zero_point_energy_kJ_per_mol": 353.8, "symmetry_number": 1, "searched": {"relaxations by the learned potential": 176, "constitutions ranked by DFT": 26, "forms that DFT began to relax": 9}, "other_forms": [{"form": "[Sn(C₂H₃N₃)(H₂O)₄]²⁺", "spin": "singlet", "shape": "square pyramidal", "donors": {"ring N (like atom 1) of C₂H₃N₃": 1, "H₂O": 4}, "the_ligands'_movable_protons_are_on": {"ring N (like atom 3)": 1}, "free_energy_above_it_with_no_outer_waters_kJ_per_mol": {"ωB97M-V": 7.5, "PBE0-D3(BJ)": 5.1, "r²SCAN-D4": 3.4, "LC-ωPBE-D3(BJ)": 10.9}}, {"form": "[Sn(C₂H₃N₃)(H₂O)₂]²⁺", "spin": "singlet", "shape": "trigonal pyramidal", "donors": {"ring N (like atom 1) of C₂H₃N₃": 1, "H₂O": 2}, "the_ligands'_movable_protons_are_on": {"ring N (like atom 3)": 1}, "free_energy_above_it_with_no_outer_waters_kJ_per_mol": {"ωB97M-V": 13.1, "PBE0-D3(BJ)": 10.7, "r²SCAN-D4": 13.9, "LC-ωPBE-D3(BJ)": 10.0}}], "B3LYP-D4_harmonic_wavenumbers_cm⁻¹": "87i 27 67 80 94 116 147 155 171 178 194 196 207 217 272 399 406 474 551 561 648 655 666 704 906 911 985 1014 1076 1164 1188 1291 1331 1429 1521 1572 1575 1583 1587 3277 3294 3572 3713 3731 3734 3793 3811 3814", "B3LYP-D4_atoms_Å": "Sn 0.000 0.000 0.000; C 2.329 -2.030 -1.158; N 2.046 -0.921 -0.470; C 3.261 -0.432 -0.075; N 4.262 -1.180 -0.484; N 3.652 -2.178 -1.162; H 1.622 -2.704 -1.637; H 3.384 0.477 0.513; O -0.087 -2.093 1.298; O 0.568 1.071 -2.141; O -0.752 -1.536 -1.553; H 4.193 -2.926 -1.602; H 0.134 -2.912 0.823; H -0.948 -2.259 1.718; H -0.142 1.622 -2.513; H 0.844 0.479 -2.863; H -1.171 -1.153 -2.344; H -1.369 -2.207 -1.211", "forms_compared_with_outer_waters": {"about": "Each is from its own search, and as DFT left it. Their free energies are by ωB97M-V and the learned potential's vibrations, and are unsure by about 10 kJ/mol. ", "forms": [{"form": "[Sn(C₂H₃N₃)(H₂O)₃]²⁺", "spin": "singlet", "shape": "seesaw", "donors": {"ring N (like atom 3) of C₂H₃N₃": 1, "H₂O": 3}, "the_ligands'_movable_protons_are_on": {"ring N (like atom 1)": 1}, "free_energy_kJ_per_mol": 0}, {"form": "[Sn(C₂H₃N₃)(H₂O)₄]²⁺", "spin": "singlet", "shape": "square pyramidal", "donors": {"ring N (like atom 1) of C₂H₃N₃": 1, "H₂O": 4}, "the_ligands'_movable_protons_are_on": {"ring N (like atom 3)": 1}, "free_energy_kJ_per_mol": 17}]}, "its_clusters_with_outer_waters": [{"hydrogen_bonds_given_to_the_outer_waters": 7, "hydrogen_bonds_taken_from_them": 2, "ωB97M-V_charge_on_them_e": 0.5, "B3LYP-D4_bonds_to_the_centre_Å": {"ring N (like atom 3) of C₂H₃N₃": [2.319], "H₂O": [2.275, 2.412, 2.498]}, "ωB97M-V_chemical_potential_less_that_with_no_outer_waters_kJ_per_mol": -29.3}], "the_first_cluster's_B3LYP-D4_atoms_Å": "Sn 0.000 0.000 0.000; C 2.908 -0.918 -1.266; N 1.997 -1.136 -0.309; C 2.558 -2.106 0.477; N 3.742 -2.485 0.045; N 3.943 -1.724 -1.055; H 2.839 -0.206 -2.085; H 2.085 -2.517 1.364; O -0.367 -1.858 1.629; O 0.562 0.819 -2.198; O -1.021 -1.562 -1.301; H 4.821 -1.802 -1.619; H -0.235 -2.768 1.246; H -1.332 -1.787 1.836; H -0.213 1.361 -2.493; H 0.666 0.121 -2.902; H -1.463 -1.202 -2.126; H -1.675 -2.198 -0.872; O 6.288 -1.986 -2.505; H 6.154 -2.123 -3.457; H 6.877 -1.216 -2.450; O 0.668 -1.102 -4.126; H 0.879 -1.922 -3.635; H -0.309 -1.094 -4.170; O -3.069 -1.548 1.814; H -3.297 -0.800 1.208; H -3.652 -1.472 2.583; O -2.073 -0.602 -3.538; H -2.092 0.381 -3.428; H -2.967 -0.870 -3.796; O -3.590 0.344 -0.113; H -3.132 1.187 0.030; H -3.196 -0.011 -0.927; O -2.650 -3.336 -0.230; H -2.996 -2.865 0.560; H -3.427 -3.568 -0.794; O 0.831 -3.382 -2.294; H 0.324 -4.053 -2.777; H 0.153 -2.766 -1.934; O -0.144 -4.302 0.448; H -1.071 -4.195 0.139; H 0.391 -4.153 -0.354; O -1.735 2.043 -3.016; H -2.285 2.441 -2.324; H -1.693 2.706 -3.752; O -1.593 3.843 -5.051; H -0.688 4.161 -5.199; H -1.860 3.466 -5.905; O -4.791 -3.994 -1.821; H -5.259 -3.217 -2.167; H -4.536 -4.495 -2.612; O 1.354 -0.950 3.631; H 0.722 -1.313 2.973; H 0.829 -0.824 4.435"}], "run_times": ["a search by a learned potential (OrbMol-v2, with a cheap continuum), with single points by B3LYP-D4 in C-PCM water in PySCF, 3 runs (3 to 19 atoms): 18 to 232 s each on 8 vCPUs (AMD EPYC).", "relaxation of the likeliest forms by B3LYP-D4 in C-PCM water, in PySCF, 4 runs (13 to 24 atoms): 91 to 640 s each on 8 vCPUs (AMD EPYC, Intel Xeon).", "a search by a learned potential (OrbMol-v2, with a cheap continuum), with single points and forces by B3LYP-D4 in C-PCM water in PySCF, 2 runs (19 to 24 atoms): 189 to 924 s each on 8 vCPUs (AMD EPYC).", "relaxation of the likeliest forms by B3LYP-D4 in C-PCM water, in PySCF, 2 runs (3 to 8 atoms): 17 to 44 s each on 4 vCPUs (AMD EPYC).", "vibrations by B3LYP-D4 in C-PCM water, in PySCF, 3 runs (3 to 13 atoms): 5 to 442 s each on 4 vCPUs (AMD EPYC).", "def2-TZVPD single points in PySCF, in four functionals in SMD water, and in ωB97M-V also in C-PCM and a vacuum, 10 runs (3 to 24 atoms): 11 to 903 s each on 4 vCPUs (AMD EPYC, Intel Xeon).", "vibrations by B3LYP-D4 in C-PCM water, in PySCF, 5 runs (15 to 21 atoms): 189 to 443 s each on 16 vCPUs (AMD EPYC).", "a search of outer waters by a learned potential (OrbMol-v2, with a cheap continuum), 12 runs (44 to 57 atoms): 580 to 1,226 s each on 32 vCPUs (AMD EPYC, Intel Xeon).", "relaxation with outer waters by B3LYP-D4 in C-PCM water, in PySCF, 12 runs (44 to 57 atoms): 395 to 1,214 s each on 16 vCPUs (AMD EPYC).", "def2-TZVPD single points in PySCF, in three functionals in SMD water, 11 runs (44 to 55 atoms): 509 to 1,168 s each on 16 vCPUs (AMD EPYC, Intel Xeon).", "vibrations with outer waters by B3LYP-D4 in C-PCM water, in PySCF, 15 runs (44 to 54 atoms): 1,163 to 2,140 s each on 32 vCPUs (AMD EPYC, Intel Xeon).", "def2-TZVPD single points in PySCF, in three functionals in SMD water (57 atoms): 679 s on 32 vCPUs (AMD EPYC)."]}